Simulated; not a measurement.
{"material": "amorphous Cu₆₃N₁₆Ti₁₄Ni₇", "nominal_atomic_percent": {"Cu": 63.0, "N": 16.0, "Ni": 7.0, "Ti": 14.0}, "how_its_cells_were_made": "The learned potential PET-MAD-S 1.6 cooled 6 melts of about 100 atoms (starting temperature 2800 to 2900 K) at 61 to 190 K/ps, with its pressure corrected to DFT's, to 45% of their starting temperature, and then to 300 K in a few ps. VASP, in r²SCAN at one k-point, without spin, then relaxed each glass's atoms and volume at 0 K. Springs keep nitrogen atoms from pairing while a cell is hot, so a real melt might lose that nitrogen as gas. So fast a quench leaves more disorder than a real glass has, and the composition may really crystallise or unmix.", "caution": "Some of these results are doubtful; see the notes after them.", "cell": "Number 5 of 6. One cell's values scatter about the glass's.", "atoms_in_the_cell": {"Cu": 62, "N": 16, "Ni": 7, "Ti": 14}, "structure": {"method": "A learned potential's quench, relaxed in r²SCAN by VASP.", "cubic_cell_side_angstrom": 10.463, "positions_angstrom": {"Cu": [[6.2, 1.64, 0.11], [5.68, 5.47, 6.54], [6.78, 2.15, 2.66], [1.47, 4.79, 6.38], [1.11, 5.42, 8.64], [7.35, 8.3, 4.78], [6.13, 3.82, 4.7], [9.94, 1.82, 10.0], [6.79, 9.84, 6.49], [0.95, 3.58, 0.87], [3.19, 4.24, 10.14], [7.68, 7.45, 7.07], [0.92, 4.92, 2.95], [7.63, 5.91, 5.03], [0.35, 0.37, 3.23], [3.86, 2.22, 8.88], [0.81, 8.11, 3.08], [9.65, 7.73, 5.53], [8.33, 2.34, 4.4], [9.21, 6.53, 9.57], [5.82, 3.06, 7.17], [7.34, 0.12, 3.85], [1.82, 1.38, 0.33], [7.72, 1.52, 6.58], [5.14, 6.97, 4.47], [3.18, 0.73, 4.42], [9.89, 4.34, 4.84], [4.22, 10.32, 6.52], [1.8, 3.29, 4.49], [4.93, 0.67, 2.56], [9.26, 7.54, 1.35], [10.0, 3.35, 7.39], [5.71, 3.7, 1.3], [3.93, 2.26, 0.93], [1.4, 3.03, 9.04], [9.65, 5.78, 7.04], [7.79, 2.59, 8.79], [10.46, 1.83, 5.29], [10.03, 2.8, 2.76], [1.22, 6.46, 4.77], [5.25, 8.0, 6.61], [1.91, 2.52, 6.83], [3.95, 2.7, 5.72], [3.58, 4.22, 7.51], [5.75, 1.36, 5.06], [5.9, 0.85, 8.21], [4.35, 2.8, 3.37], [9.57, 4.2, 9.6], [9.47, 5.06, 1.39], [5.21, 9.46, 4.45], [7.96, 3.92, 6.3], [3.66, 4.86, 4.63], [9.47, 6.41, 3.47], [9.07, 9.04, 3.2], [7.13, 7.01, 2.81], [3.42, 6.46, 6.32], [7.54, 5.14, 8.29], [8.17, 3.03, 0.85], [5.27, 5.33, 2.84], [2.05, 2.04, 2.55], [3.09, 4.36, 2.1], [9.79, 0.87, 7.47]], "N": [[1.92, 9.68, 3.97], [10.16, 10.42, 9.16], [6.55, 7.56, 0.97], [1.6, 8.85, 7.77], [3.83, 0.34, 8.35], [4.28, 8.11, 9.67], [6.05, 5.87, 9.39], [2.2, 9.94, 0.06], [1.23, 0.81, 6.61], [2.5, 6.08, 9.85], [2.4, 7.73, 1.69], [0.26, 7.85, 10.12], [8.67, 9.65, 0.97], [8.17, 8.35, 8.78], [4.61, 9.41, 1.78], [6.26, 10.09, 10.06]], "Ni": [[3.08, 8.39, 4.85], [9.09, 10.11, 5.43], [3.01, 6.61, 3.1], [7.71, 4.47, 2.93], [1.3, 7.24, 6.97], [8.78, 0.84, 1.88], [5.55, 4.01, 9.36]], "Ti": [[1.82, 0.21, 8.39], [6.32, 8.03, 9.45], [2.7, 9.64, 2.14], [7.03, 5.69, 0.57], [6.73, 9.51, 1.47], [10.06, 8.58, 8.28], [4.25, 10.09, 10.1], [8.17, 10.23, 9.55], [2.23, 8.14, 9.54], [4.48, 7.55, 1.34], [1.25, 6.4, 0.83], [0.17, 9.67, 0.47], [4.22, 6.3, 8.82], [1.07, 9.59, 5.77]]}}, "density": {"method": "The volume that VASP's r²SCAN gave after the learned potential's quench.", "known_error": "Against 31 measured amorphous metals it was 3% high on average, and its root-mean-square error in a change was 9%.", "g_per_cm3": 7.6}, "resistivity": {"method": "Calculated by the Kubo–Greenwood formula, in r²SCAN without spin, by our plane-wave PAW DFT code, at 500 eV on a shifted 3×3×3 mesh. The formula's delta function is broadened to a half-width of 0.1 eV at 1/e of its height. The conductivity is averaged over the axes. The structure is VASP's relaxed one, with no thermal motion, so the temperature enters only by the Fermi function. Spin–orbit coupling, localisation beyond the cell, and a real sample's impurities, voids and surfaces are left out.", "known_error": "It narrowly missed our bar on 93 measured amorphous metals with under 40% of Mn, Fe and Co. It was about 10% low on average, and the root-mean-square error of the logarithm was 26% (32% among films), against 53% for one constant. By a split made afterwards, the 71 that are based on transition metals give 21% against 28%, with 83% of clearly different pairs in the right order, where our bar is 85%. All ten that measure over 300 µΩ cm came out at 0.4 to 0.7 of that. Only one of the 93 held nitrogen, and none was a boride or phosphide of an early transition metal.", "cautions": ["Some of these results are doubtful; see the notes after them."], "at_300_k_microohm_cm": 124.0, "at_other_broadenings_microohm_cm": {"0.05 eV": 149.0, "0.2 eV": 132.0, "0.4 eV": 143.0}, "notes_on_the_results": {"cautions": ["In this cell, Bragg reflections are stronger than in most of our glasses, and such partial order can lower the resistivity.", "In this cell, the program found no broadening at which the conductivity is level at 300 K.", "Among the checked alloys that were calculated at 100 to 200 µΩ cm, one constant did as well as this method (22%), so a small difference from another such alloy may not be real."]}}, "density_of_states": {"method": "Our sums over the same levels, in r²SCAN without spin, by our plane-wave PAW DFT code, each broadened by exp(−x²/s²) with s = 0.15 eV, and counting both spins.", "known_error": "It wasn't checked against measurements. A measured Sommerfeld coefficient is larger than the bare one, by the electrons' coupling to vibrations and spins.", "at_the_fermi_level_per_ev_and_atom": 0.36}, "notes_on_the_results": {"caution": ["Some or all of this alloy's cells have partly unmixed, into domains about as wide as a cell. So the values can depend on the cell's size, and needn't be a uniform glass's."]}, "run_times": ["r²SCAN ground state and Kubo–Greenwood sums in our DFT code (99 atoms): 207 s on 16 vCPUs (AMD EPYC)."]}